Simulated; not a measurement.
{"formula": "NaYZrS4", "space_group": "P2/m", "property": "relaxed structure and formation energy", "method": {"name": "r²SCAN", "program": "dft", "known_error": "On compounds other than oxides and halides in our tests, it missed measured formation enthalpies by 0.06 eV per atom and volumes by 1.6% on average. Its competing phases and elements may have used any of our builds. Put on one zero, their energies agreed within 0.13 meV per atom in nine of ten, but about one magnetic run in fifty ended in another state."}, "notes": ["A learned potential took the relaxation's first steps, and DFT finished it. No distortion of lower symmetry was looked for, except any that an order of spins or orbitals brings, so the crystal may be unstable against one.", "The hull is built from a list of measured and predicted phases of these elements, in the same method. Most of those were relaxed by a learned potential and then loosely by DFT, which in a few left the potential's cell as it was.", "In our tests the cohesive energies of 22 transition metals missed by 0.4 eV per atom on average, and a compound carries its elements' errors in proportion.", "A label such as S1 counts that element's sites, in the structure's order.", "The formation energy is relative to bcc Na, hcp Y (ferromagnetic in r²SCAN, unlike the real metal; the moments lower that metal by about 40 meV per Y atom), ω-Zr (lower in r²SCAN than its usual form) and orthorhombic S₈.", "Our list of phases has no other structure of this formula, so none was compared.", "The relaxed crystal is itself among the listed phases, one from the Materials Project.", "The gap in r²SCAN is typically 20 to 30% too narrow, by our tests."], "structure": {"cell": {"a": 6.598, "b": 3.855, "c": 6.989, "beta": 107.8}, "sites": [["Na", "1a", 0, 0, 0], ["Y", "1f", 0, 0.5, 0.5], ["Zr", "1g", 0.5, 0, 0.5], ["S", "2m", 0.255, 0, 0.7186], ["S", "2n", 0.2774, 0.5, 0.2794]], "relaxed_in": "r²SCAN", "before_relaxation": {"source": "a calculated one from the Materials Project", "space_group": "P2/m", "cell": {"a": 6.597, "b": 3.869, "c": 7.042, "beta": 107.74}, "sites": [["Na", "1a", 0, 0, 0], ["Y", "1f", 0, 0.5, 0.5], ["Zr", "1g", 0.5, 0, 0.5], ["S", "2m", 0.2566, 0, 0.7201], ["S", "2n", 0.2765, 0.5, 0.2793]]}}, "values": {"formation_energy_eV_per_atom": -1.95, "energy_above_hull_meV_per_atom": 45, "cohesive_energy_eV_per_atom": 5.19, "band_gap_eV": 1.46, "gap_is_direct": true, "least_direct_gap_eV": 1.46, "density_g_per_cm3": 3.25, "volume_Å3_per_atom": 24.18, "magnetic_order": "none", "dimensions_of_bonding": 3, "is_polar": false, "nearest_neighbours_Å": {"Zr–S": 2.54, "Y–S": 2.7, "Na–S": 2.95}, "neighbours": {"Na": "6 S at 2.95 Å [NaS₆ octahedron, angles 82 to 98°]", "Y": "6 S (4 at 2.70 and 2 at 2.73 Å) [YS₆ octahedron, angles 85 to 95°]", "Zr": "6 S (2 at 2.54 and 4 at 2.62 Å) [ZrS₆ octahedron, angles 85 to 95°]", "S1": "1 Zr at 2.54 Å, 2 Y at 2.70 Å and 1 Na at 2.95 Å", "S2": "2 Zr at 2.62 Å, 1 Y at 2.73 Å and 2 Na at 2.95 Å"}, "shortest_distances_of_other_pairs_Å": {"Y–Zr": 3.82, "Na–Na": 3.86, "Y–Y": 3.86, "Zr–Zr": 3.86, "Na–Y": 3.99}, "lowest_mixture_of_other_formulas": [{"formula": "Na3Y3ZrS8", "space_group": "R-3m", "share_of_atoms": 0.714, "formation_energy_eV_per_atom": -2.076, "structure_is_from": "Alexandria"}, {"formula": "ZrS2", "space_group": "P-3m1", "share_of_atoms": 0.286, "formation_energy_eV_per_atom": -1.793, "structure_is_from": "the Materials Project"}], "energy_above_that_mixture_meV_per_atom": 45}, "notes_on_the_results": {"notes": ["Through its 6 S, Na shares edges with 2 Na, 4 Y and 2 Zr, and corners with 6 Zr. Through its 6 S, Y shares edges with 4 Na, 2 Y and 4 Zr. Through its 6 S, Zr shares edges with 2 Na, 4 Y and 2 Zr, and corners with 6 Na.", "No moments survive from a start with parallel spins.", "The band gap is direct, at Γ."]}, "run_times": {"relaxation_and_ground_state": ["The learned potential PET-MAD, first guess at the structure, which DFT may not use (7 atoms): 11 s on 4 vCPUs (Intel Xeon).", "r²SCAN single point, 2 runs (7 atoms): 5 s (54 k-points, spin-polarised) and 16 s (240 k-points) on 4 vCPUs.", "r²SCAN relaxation (7 atoms, 54 k-points, 5 steps): 8 s on 4 vCPUs (Intel Xeon 6975P-C).", "r²SCAN single point with band energies, 2 runs (7 atoms, 54 k-points): 4 s (bands at 5 k-points) and 7 s (bands at 127 k-points) on 4 vCPUs (Intel Xeon 6975P-C).", "Together these used 3.4 vCPU-minutes."]}}